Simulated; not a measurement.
{"formula": "RbNa2VS4", "space_group": "I-42m", "property": "electric field gradients and quadrupole couplings", "method": {"name": "r²SCAN+rVV10", "program": "dft", "known_error": "In our tests on 74 crystals, 83 quadrupole couplings of various elements lay typically 10% from the measured ones, and within 25% four times in five, though small ones can be far off."}, "notes": ["The gradients are for atoms at rest. Vzz is the tensor's principal value of largest size. A coupling is the size of eQVzz/h, for the isotope's tabulated quadrupole moment Q (Stone, IAEA, INDC(NDS)-0833, 2021).", "The remaining notes are on the crystal's structure and ground state.", "The gap in r²SCAN+rVV10 is typically 20 to 30% too narrow, by our tests."], "structure": {"cell": {"a": 7.078, "c": 8.362}, "sites": [["Rb", "2a", 0, 0, 0], ["Na", "4d", 0, 0.5, 0.25], ["V", "2b", 0, 0, 0.5], ["S", "8i", 0.1777, 0.1777, 0.3548]], "relaxed_in": "r²SCAN+rVV10", "starting_structure": "a calculated one from the Alexandria database"}, "values": {"sites": {"Rb": {"Vzz_1e21_V_per_m2": -1.91, "asymmetry": 0.0, "isotope": "87Rb", "quadrupole_coupling_size_MHz": 6.17, "highest_NQR_line_MHz": 3.08}, "Na": {"Vzz_1e21_V_per_m2": 1.47, "asymmetry": 0.0, "Vzz_axis": "along c", "isotope": "23Na", "quadrupole_coupling_size_MHz": 3.68, "highest_NQR_line_MHz": 1.84}, "V": {"Vzz_1e21_V_per_m2": -0.042, "asymmetry": 0.0, "isotope": "51V", "quadrupole_coupling_size_MHz": 0.053, "highest_NQR_line_MHz": 0.011}, "S": {"Vzz_1e21_V_per_m2": 2.06, "asymmetry": 0.28, "isotope": "33S", "quadrupole_coupling_size_MHz": 3.46, "highest_NQR_line_MHz": 1.75}}}, "ground_state": {"method": "r²SCAN+rVV10", "program": "dft", "energy_above_hull_meV_per_atom": 37, "magnetic_order": "none"}, "run_times": {"this_property": ["r²SCAN+rVV10 single point with electric field gradients (8 atoms, 192 k-points): 19 s on 4 vCPUs (Intel Xeon)."]}}